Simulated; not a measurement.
{"formula": "AgAl2Se4", "space_group": "I-4", "property": "Bader charges", "method": {"name": "r²SCAN+rVV10, with Bader's analysis of the density", "program": "our DFT code", "known_error": "In our tests on over 100 crystals, our DFT code's and VASP's mean charges of an element differed by 0.01 e in the median, and by about 0.3 e at most, in perchlorates, where our DFT code's match a calculation with all the electrons."}, "notes": ["A Bader charge is not an oxidation state: in a salt it's usually smaller, and in an alloy it also counts how the atoms share the space.", "Our own script averages the atoms' charges, and gives any maximum of the density on a bond between two like atoms of a non-metal or metalloid to those atoms.", "Electrons between the atoms, as in an electride, count as an atom's unless the density has a maximum there."], "caution": "The crystal's structure or ground state is in some doubt; see the notes after the results.", "values": {"mean_charges_e": {"Ag": 0.39, "Al": 2.22, "Se": -1.2}, "mean_basin_volumes_Å3": {"Ag": 21.9, "Al": 6.3, "Se": 35.2}}, "structure": {"cell": {"a": 5.895, "c": 10.08}, "sites": [["Ag", "2a", 0, 0, 0], ["Al", "2b", 0, 0, 0.5], ["Al", "2c", 0, 0.5, 0.25], ["Se", "8g", 0.2365, 0.2316, 0.3642]], "relaxed_in": "r²SCAN+rVV10", "starting_structure": "a calculated one from the Alexandria database"}, "ground_state": {"method": "r²SCAN+rVV10", "program": "our DFT code", "energy_above_hull_meV_per_atom": 96, "magnetic_order": "ferromagnetic", "kind_of_order_is_decided_in_this_method": false}, "notes_on_the_results": {"notes": ["The remaining notes are on the crystal's structure and ground state.", "The magnetic order is undecided, since a rougher run with opposed spins, which are slight within the atomic spheres, ended near or below parallel spins and wasn't followed up. DFT often gives a metal weak moments that the real one lacks, so this one's may not be real."]}, "run_times": {"this_property": ["Our DFT code, r²SCAN+rVV10 single point with Bader charges (7 atoms, 576 k-points, spin-polarised): 45 s on 16 vCPUs (AMD EPYC)."]}}